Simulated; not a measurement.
{"formula": "Ni5AuSe8", "space_group": "F-43m", "property": "magnetic ground state among collinear orders", "method": {"name": "r²SCAN", "program": "dft", "known_error": "On metals of V to Ni other than oxides and halides in our tests, it told rightly whether a magnet has a net moment or is an antiferromagnet in 82 of 96, made strong magnets' net moments 14% too large on average, and gave moments to 13 of 22 that have no magnetic order. Its competing phases and elements may have used any of our builds. Put on one zero, their energies agreed within 0.13 meV per atom in nine of ten, but about one magnetic run in fifty ended in another state."}, "notes": ["The moments are spins alone, and a site's is that within a sphere whose radius is about 0.4 of its atom's shortest bond.", "A label such as Ni1 counts that element's sites, in the structure's order.", "The values with spin–orbit coupling rest on a further run, with no atom moved and the spins started along c. All the others leave it out.", "The polarisation is averaged over about 0.1 eV.", "Moments that are too large can reverse the polarisation's sign, as they do in iron.", "In our tests r²SCAN made most magnetic metals' net moments too large, a few by over half. A weak moment can be several times too large, and even a large one may not be real.", "Without a U, r²SCAN can turn an insulating sulfide or selenide with moments into a metal, as r²SCAN did GaV₄S₈ in our tests, though most such metals had no gap in HSE06 either."], "caution": "Some of these results are doubtful; see the notes after them.", "structure": {"cell": {"a": 10.157}, "sites": [["Ni", "4a", 0, 0, 0], ["Ni", "16e", 0.6258, 0.6258, 0.6258], ["Au", "4c", 0.25, 0.25, 0.25], ["Se", "16e", 0.3908, 0.3908, 0.3908], ["Se", "16e", 0.8663, 0.8663, 0.8663]], "relaxed_in": "r²SCAN", "starting_structure": "a calculated one from the Alexandria database"}, "values": {"magnetic_order": "ferrimagnetic", "kind_of_order_is_decided_in_this_method": true, "net_moment_μB_per_formula_unit": 1.46, "magnetisation_T": 0.065, "site_moments_μB": {"Ni1": -0.64, "Ni2": 0.59, "Au": -0.04}, "spin_polarisation_at_fermi_level_percent": 61, "with_spin_orbit": {"sizes_of_spin_moments_μB": {"Ni": 0.57}, "net_spin_moment_μB_per_formula_unit": 1.61}, "without_it_on_the_same_k_points": {"sizes_of_spin_moments_μB": {"Ni": 0.57}, "net_spin_moment_μB_per_formula_unit": 1.53}, "list_of_orders": [{"order": "the ground state's order (spins opposed in none of the Ni2–Ni2 pairs at 3.57 Å, none at 3.62 Å and all of the Ni1–Ni2 pairs at 4.21 Å)", "energy_meV_per_magnetic_atom": 0}, {"order": "spins opposed in half of the Ni2–Ni2 pairs at 3.57 Å, half at 3.62 Å and 3/4 of the Ni1–Ni2 pairs at 4.21 Å (0.4 μB on Ni)", "energy_meV_per_magnetic_atom": 10.9}, {"order": "spins opposed in none of the Ni2–Ni2 pairs at 3.57 Å, half at 3.62 Å and 3/4 of the Ni1–Ni2 pairs at 4.21 Å (0.3 to 0.6 μB on Ni)", "energy_meV_per_magnetic_atom": 13.3}]}, "ground_state": {"method": "r²SCAN", "program": "dft", "energy_above_hull_meV_per_atom": 35}, "notes_on_the_results": {"notes": ["By their coarse meshes of k-points, the list's energies can be several meV off.", "Spins are parallel out to 3.62 Å, and opposed in all of the Ni1–Ni2 pairs at 4.21 Å.", "This is the lowest state found from 11 collinear starts. The list's distances and energies, per Ni, are from rougher runs with fewer k-points, on the structure relaxed from parallel spins. Some spins of a parallel start turned over by themselves, so there is no relaxed parallel state to compare with. The list leaves out further states, from +14.2 up."]}}